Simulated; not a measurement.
{"formula": "Zr2Ti2Co", "space_group": "C2/m", "property": "magnetic ground state among collinear orders", "method": {"name": "r²SCAN", "program": "dft", "known_error": "On metals of V to Ni other than oxides and halides in our tests, it told rightly whether a magnet has a net moment or is an antiferromagnet in 82 of 96, made strong magnets' net moments 14% too large on average, and gave moments to 13 of 22 that have no magnetic order. Its competing phases and elements may have used any of our builds. Put on one zero, their energies agreed within 0.13 meV per atom in nine of ten, but about one magnetic run in fifty ended in another state."}, "notes": ["r²SCAN puts the magnetic metals Cr, Fe and Co too low in energy beside many of their compounds, so one that has been made can seem unstable, most of all where that element is among its competing phases."], "structure": {"cell": {"a": 10.534, "b": 3.128, "c": 11.925, "beta": 111.53}, "sites": [["Zr", "4i", 0.002, 0, 0.183], ["Zr", "4i", 0.2161, 0, 0.6467], ["Ti", "4i", 0.3385, 0, 0.9511], ["Ti", "4i", 0.4575, 0, 0.5897], ["Co", "4i", 0.3004, 0, 0.1811]], "relaxed_in": "r²SCAN", "starting_structure": "a calculated one from the Alexandria database"}, "values": {"magnetic_order": "none", "kind_of_order_is_decided_in_this_method": true, "net_moment_μB_per_formula_unit": 0.0}, "ground_state": {"method": "r²SCAN", "program": "dft", "energy_above_hull_meV_per_atom": 103}, "notes_on_the_results": {"notes": ["No lower state came from starting with parallel or opposed spins. The first, coarse run had moments, which died in the relaxation."]}}